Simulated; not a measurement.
{"formula": "Fe3Al", "space_group": "Fm-3m", "property": "the elastic constants, and the bulk, shear and Young's moduli, in a hybrid", "method": {"name": "small strains in a hybrid, starting from the crystal as relaxed in HSEsol", "program": "dft", "run_in": "HSEsol", "in_general": "The crystal is strained slightly along each independent direction, in the hybrid that relaxed it and its own magnetic order. Each cell's atoms are relaxed on a coarse k-mesh, and r²SCAN's change of stress on a fine one corrects for that, except in a magnetic or correlated insulator, or where a strain nearly closes r²SCAN's gap. The moduli are Hill's means at 0 K. The DFT code relaxes the crystal and each strained cell's atoms, and gives the stresses. Our own scripts combine them and fit the constants.", "caveats": ["Those differ slightly, which adds to the error of any difference between the runs, and can by itself fail a check."]}, "caution": "Some of these results are doubtful; see the notes after them.", "values": {"bulk_modulus_in_GPa": null, "shear_modulus_in_GPa": null, "Young's_modulus_in_GPa": null}, "structure": {"cell": {"a": 5.82}, "sites": [["Fe", "4a", 0, 0, 0], ["Fe", "8c", 0.25, 0.25, 0.25], ["Al", "4b", 0.5, 0.5, 0.5]], "relaxed_in": "HSEsol", "starting_structure": "a calculated one from the Materials Project"}, "notes_on_the_results": {"notes": ["There are no reliable elastic constants in HSEsol. A strained cell lies 4.4 meV per atom lower than it would if its stress were linear in the strain, so the stresses give no reliable elastic constants. That can happen where a strain lets an open shell's orbitals or spins settle into another state, or where the crystal is near an instability.", "A linear fit to the stresses all the same gives, in GPa, C₁₁ = −44.4, C₁₂ = 259, C₄₄ = 55.5 (atoms relaxed under strains of about 2%). By those the crystal would be mechanically unstable. These numbers may be far off, and don't count as results."]}, "run_times": {"this_calculation": ["r²SCAN relaxation in a fixed cell for the elastic constants, 3 runs (4 atoms, 18×18×18 k-mesh, spin-polarised): from 25 s (1 step) to 3.0 min (3 steps) on 16 vCPUs, summing to 4.7 min.", "HSEsol relaxation in a fixed cell for the elastic constants, 3 runs (4 atoms, 432 k-points, spin-polarised): from 45 s (1 step) to 3.1 min (3 steps) on 16 vCPUs, summing to 6.2 min.", "r²SCAN single point for the elastic constants, 5 runs (4 atoms, spin-polarised): from 3 s (432 k-points) to 5 s (9×9×9 k-mesh) on 4 vCPUs (AMD EPYC), summing to 21 s.", "r²SCAN single point for the elastic constants (4 atoms, 18×18×18 k-mesh, spin-polarised): 16 s on 4 vCPUs (AMD EPYC).", "r²SCAN single point for the elastic constants, 2 runs (4 atoms, 18×18×18 k-mesh, spin-polarised): 29 to 92 s each on 16 vCPUs.", "HSEsol single point for the elastic constants, 2 runs (4 atoms, 9×9×9 k-mesh, spin-polarised): 3.4 to 4.0 min each on 16 vCPUs.", "Together these used 5.5 vCPU-hours."]}}